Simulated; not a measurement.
{"fragment": "SiH3CH3", "formula": "SiCH6", "covered_by": "CH3*, 6 in the cell, or 5.2 a nm²", "face": "NiSi(111)", "about": "Part of a network of reactions for the thermal atomic layer deposition of NiSi on itself. The slab was cut from the crystal at rev-vdW-DF2's lattice (a = 5.156, b = 3.364, c = 5.600 Å), and is 8.2 Å thick, with its lowest 57% of atoms held and Ni and Si outermost. In rev-vdW-DF2 it had the lowest surface energy, by only 1 to 3%, of 39 endings of 9 low-index faces that aren't polar, each in its smallest cell, at chemical potentials midway between those of the film's equilibria with its two neighbouring solids. In rev-vdW-DF2's tests of this slab with Cl, CO and an adatom, a finer k-mesh than the energies' moved an energy of adsorption by up to 0.01 eV (0.8%), a wider cell (where the site was the same) by 0.009 eV (0.7%), and more held layers by 0.03 eV (2.3%), where the percentages are of those energies' mean size.", "method": "Plane-wave PAW DFT in our DFT code. rev-vdW-DF2 made the structures and vibrations, from starts that learned potentials proposed, and r²SCAN+rVV10, optB88-vdW and RPBE are single points on those structures. optB88-vdW is close kin to rev-vdW-DF2, so their agreement shows little. RPBE has no dispersion, so it binds large fragments too weakly, to the slab and to each other. A star marks what is adsorbed. Energies are electronic, with no zero-point energy unless they say so. PET-MAD ran with D3 dispersion. The slab is Ni42Si48, with its lowest 51 atoms held, in a cell of 1.16 nm² by 27.5 Å, with a dipole correction. Its k-mesh is 2×2 shifted for structures and 3×3 shifted for energies, which are extrapolated from a Gaussian smearing of 0.2 eV. Each energy had a search for lower electronic states. rev-vdW-DF2's also tested for a magnet, and the other methods have spin only where it found one. In a bond or a structure the slab's atoms are marked (s) and the layer's (l), and z is from the slab's highest atom under the layer alone. Atoms count as bonded within 1.22 times the sum of their covalent radii plus 0.1 Å, and hollows of different stacking aren't told apart. Wavenumbers are with the slab held still, so by the reduced mass the stretch of a bond to one of its atoms is too low, by up to about half where that atom is much the lighter. The layer is held still too, so the stretch of a heavy atom's bond to one of its light atoms can be several times too low. The layer's copies are spectators, and whatever the equation names is added to them. Every structure has that same count, which stay whole on the slab but are arranged anew, and its energy is taken against the layer alone, as its own search arranged it, which needn't be the lowest way. What is added can squeeze the spectators into the rest of a small cell, which can cost more than on a wide face at this coverage. Only a metal atom that is added, bare or in a complex, may bond to spectators, and not if one of its ligands is their like. Any other bond to one counts as another species, and so as another step. Whether such a layer would form, or last at a process's temperature, isn't tested here.", "the_layer_alone_in_rev-vdW-DF2": {"copies_by_their_bonds": {"C to 1 Si": 6}}, "known_errors": ["Against 9 binding energies of H, O and small molecules on Ru, Rh and Ir, derived from measurements, the mean absolute error was 0.33 eV (29% of the mean size) in rev-vdW-DF2, 0.49 (43%) in r²SCAN+rVV10, 0.33 (29%) in optB88-vdW and 0.29 (25%) in RPBE. In rev-vdW-DF2, all of them were too strong. RPBE's error is mostly that of NH₃ and two alkanes, which it binds too weakly or not at all. In rev-vdW-DF2, 7 differences between them of over 0.2 eV (0.61 on average) were 25% off, and 100% had the right sign. So rev-vdW-DF2 missed our pass mark (0.2 eV and 25%, with differences under 50% off and 85% right in sign). Trends between faces are barely tested. No measured case had a halogen, a precursor or a large ligand, or was on Mo or a compound.", "That check is of clean faces. Among spectators only two values were checked, water's binding among O on Ru and CO's barrier to burning among O on Rh (with 0.44 of a layer, against the measured 0.5), and the mean absolute error was 0.18 eV (20% of the mean size) in rev-vdW-DF2, 0.33 (37%) in r²SCAN+rVV10, 0.18 (21%) in optB88-vdW and 0.27 (30%) in RPBE. These are too few for a pass.", "A lower arrangement may exist. A fragment that is no step's reactant has seldom had such a start.", "Of 161 random states and tops on covered faces, a search twice as long from another seed found one lower by over 0.1 eV for 29 (18%), by 1.12 eV at most, and only a higher one for 25. It found one for 1 of the 2 that had none.", "In 14 random cases with no spin in the narrower cells, VASP's r²SCAN+rVV10 gave the saddles' heights over their two ends within 0.008 eV of this program's on average (1.0% of their mean size), and 0.04 eV at worst."], "search": "The learned potential PET-MAD relaxed 56 starts, and then 32 changes to the lowest. The starts brought the free molecule down onto the layer or into a hole in it, or took its poses from the clean face, so a lower form may lie behind a barrier. Another learned potential relaxed the lowest again. DFT relaxed 6 of the proposed structures.", "reaction": "SiH3CH3(g) → SiH3CH3*", "its_energy_eV": {"covered": {"rev-vdW-DF2": -0.27, "r²SCAN+rVV10": -0.27, "optB88-vdW": -0.36, "RPBE": 0.15, "range": "0.51 eV, 194% of their mean size (0.09 eV without RPBE)", "signs": "differ, but only by RPBE's"}, "clean": {"rev-vdW-DF2": -0.38, "r²SCAN+rVV10": -0.42, "optB88-vdW": -0.42, "RPBE": 0.15}}, "rise_from_the_clean_face_eV": {"rev-vdW-DF2": 0.11, "r²SCAN+rVV10": 0.15, "optB88-vdW": 0.05, "RPBE": 0.0, "range": "0.15 eV, of values near zero (0.10 eV without RPBE)", "signs": "too near zero to tell"}, "in_rev-vdW-DF2": {"bonded": "it lies clear of the slab", "bonded_on_the_clean_face": "no bond to the slab", "bonds_to_the_slab_Å": "none, and the nearest contact is 3.29 Å", "own_bonds_Å": {"C1–H2": 1.1, "C1–H3": 1.1, "C1–H4": 1.1, "C1–Si5": 1.88, "Si5–H6": 1.5, "Si5–H7": 1.49, "Si5–H8": 1.5}, "bader_charge_e": -0.01, "bader_charges_e": {"C1": -0.71, "H2": 0.01, "H3": 0.01, "H4": 0.02, "Si5": 2.66, "H6": -0.67, "H7": -0.66, "H8": -0.67}, "work_function_eV": {"the_layer_alone": 4.12, "with_it": 4.06}, "wavenumbers_cm-1": "36 40 49 57 68 113 216 509 511 684 858 859 913 929 935 1245 1411 1414 2123 2147 2151 2950 3026 3028", "to_the_nearest_spectators_Å": ["H4–H(l) 2.63", "Si5–H(l) 3.14", "Si5–H(l) 3.18"], "structure_Å": "C1 0.00 0.00 4.66; H2 -0.47 0.89 4.22; H3 0.01 0.12 5.75; H4 1.04 -0.03 4.32; Si5 -0.92 -1.56 4.17; H6 -0.98 -1.69 2.68; H7 -0.25 -2.77 4.72; H8 -2.33 -1.53 4.68; H(l) 1.39 0.89 1.88; H(l) -2.66 0.27 2.30; H(l) 1.50 -1.55 2.11"}, "run_times": ["a search for a fragment's layers with the learned potential PET-MAD (154 atoms): 2,962 s on 16 vCPUs (AMD EPYC).", "anneals by molecular dynamics, and relaxations with a learned potential, and not DFT (114 atoms): 121 s on one shared H100.", "relaxations with a learned potential, and not DFT, 2 runs (114 to 122 atoms): 2 s each on one shared H100.", "rev-vdW-DF2 relaxation of a slab in our DFT code, 10 runs (114 to 122 atoms): 107 to 970 s each on 16 vCPUs (AMD EPYC, Intel Xeon).", "rev-vdW-DF2 single point on a slab in our DFT code, with a search for lower electronic states, 4 runs (114 to 122 atoms): 38 to 334 s each on 16 vCPUs (AMD EPYC).", "a search for a fragment's poses with the learned potential PET-MAD (98 atoms): 425 s on 16 vCPUs (AMD EPYC).", "a search for a fragment's poses among spectators with the learned potential PET-MAD (122 atoms): 807 s on 16 vCPUs (Intel Xeon).", "r²SCAN+rVV10 single point on a slab in our DFT code, with a search for lower electronic states, 2 runs (114 to 122 atoms): 145 to 148 s each on 16 vCPUs (AMD EPYC).", "optB88-vdW single point on a slab in our DFT code, with a search for lower electronic states, 2 runs (114 to 122 atoms): 53 to 188 s each on 16 vCPUs (AMD EPYC, Intel Xeon).", "RPBE single point on a slab in our DFT code, with a search for lower electronic states, 2 runs (114 to 122 atoms): 59 to 176 s each on 16 vCPUs (Intel Xeon).", "rev-vdW-DF2 force constants of an adsorbate by finite differences in our DFT code, 2 runs (122 atoms): 523 to 661 s each on 16 vCPUs (Intel Xeon)."]}